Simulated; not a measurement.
{"series": "Guests making the same hops into vacancies of amorphous WN, in which only the guest changes", "guest": "Hf", "host": "amorphous WN", "what": "One Hf atom on a site of W, hopping into a vacancy of that site's element beside it. A real glass needn't diffuse by vacancies, which can close up, above all when it's warm.", "method": "Plane-wave PAW DFT in our DFT code, in neutral cells at the host's own lattice, with a Gaussian smearing of 0.1 eV and no vibrational terms. r²SCAN relaxed the atoms to about 0.025 eV/Å, and ran climbing-image elastic bands to 0.06, at the one k-point (¼, ¼, ¼) and without the program's default test that a top has only one unstable direction. Its energies are single points with a search for lower electronic states, on a shifted 2×2×2 mesh, with a smooth cutoff centred on 510 eV, and are extrapolated to no smearing. PBEsol and RPBE have the same structures, scaled to the host's volume in that functional, with no relaxation or search of their own, so a very low barrier can come out negative. They start from r²SCAN's state, or for a foreign guest from V to Ni afresh, with a moment on it.", "search": "The learned potential PET-MAD-S 1.6 tried 24 random vacancies, each with up to three of its nearest like atoms. 24 stayed open at both ends of a hop with a barrier, and each took its easiest such hop. r²SCAN ran 12 of them for the host's own atom, and these are among those that it confirmed. So they aren't a fair sample of all its sites, and probably favour that atom over a guest. A guest starts from that atom's band. The potential also relaxed three bowed paths for it, and r²SCAN ran the lowest that went another way, if that was about as low. Other neighbours' hops, and the vacancy's way back round the guest, weren't tried.", "definitions": "The substitution energy is that of exchanging a host atom for the guest, with both elements as reservoirs. It and the binding count from any lower state to which the host relaxed once its atom was put back (host_settled_by_eV). A vacancy's formation energy is against its own element too. The binding is positive where the guest makes the vacancy cheaper to form. The barrier is the path's top over its start. The activation over the host's own atom is the guest's barrier, less that atom's on the same hop and less the binding. An element's reference is its crystal, relaxed in each functional: hexagonal close-packed Hf; body-centred cubic W. A rate is (kT/h) exp(−barrier/kT), with that prefactor assumed, for a guest that is already at the start. It ignores the hop back, and so is no rate of diffusion. Neighbours lie within 0.45 Å of the sum of the two covalent radii. Charges and volumes are Bader's, and are null where the program warned of unstable basins at or beside the guest, and for Be, whose charges proved erratic. Moments are Hirshfeld's, and in a host that is otherwise no magnet a small one on the cell alone may be an artefact. atoms_near lists those within 3.6 Å of the guest, by their x, y and z from it in Å. band is at the one k-point, and gives each image's distance of the guest from its start in Å, and its energy in eV. Of the other bands, an unfinished one was usually stopped as too high, so its top is no saddle, and one to no well ends under 0.05 eV below its top. band's_warnings are the program's own codes. estimated_change_at_a_relaxed_volume_eV comes from the pressures and the bulk modulus, and isn't included in any value.", "lab_check": "This sort of host hasn't been checked. In metallic glasses, changes between guests in the main method's mean activation over the host's own atom missed those in measured activation energies of diffusion by 105% of their size.", "known_errors": "Sites differ, and one guest's barriers in one host scatter by a median 60% of their mean. A missed path leaves a barrier too high. Twice as many bowed paths from another seed moved 48 barriers by a mean of 0.000 eV (0.0% of their mean size). Going from the one k-point to the mesh moved 1309 barriers of voids and vacancies by a mean of 0.05 eV (5% of their mean size), and a 3×3×3 mesh then moved 16 voids' barriers by a mean of 0.02 eV (1% of their mean size). VASP's r²SCAN, on the same structures, differed from 23 barriers by a mean of 0.005 eV (0.5% of their mean size). The test of a top's order left 13 voids' barriers unchanged, 12 of them in metallic glasses. Three more, in trial cells of nitrides, gave no comparison, as the repeat found a lower start. No larger cell was tried.", "the_host": {"cells": "3 periodic cells with no surface, chosen from four or five for a low energy and no strong Bragg peak, though so small a cell can be partly ordered or demixed. Learned potentials quenched them from the melt (NEP89, under 1 GPa, at about 200 and 500 K/ps; PET-MAD-S 1.6 at about 300 K/ps), with springs to keep hot anions from pairing. The learned PET-MAD-S 1.6 annealed each briefly and kept whichever of 360 or more local disturbances, swaps of unlike atoms among them, lowered it, and r²SCAN relaxed it to about zero stress. Such a glass can still settle further, and a deposited film can be more porous, less pure or crystalline.", "atoms_in_a_cell": {"N": 56, "W": 56}, "in_r²SCAN_without_spin": {"density_g_cm3": 14.01, "one_cell's_rough_bulk_modulus_GPa": 280, "states_at_the_Fermi_level_per_eV_and_atom": 0.3, "mean_Bader_charges_e": {"N": -1.47, "W": 1.47}}}, "over_the_hops": {"on_W_sites": {"substitution_energy_eV": {"count": 4, "mean": {"r²SCAN": -2.6, "PBEsol": -2.38, "RPBE": -2.34}, "r²SCAN's_range": [-2.83, -2.04], "r²SCAN's_standard_error": 0.19, "methods'_agreement_beyond_0.05_eV": {"on_each_member's_sign": {"agree": 4, "disagree": 0}, "on_each_pair's_order": {"agree": 4, "disagree": 0, "too_close_to_tell": 2}}}, "binding_to_the_vacancy_eV": {"count": 4, "mean": {"r²SCAN": -0.04, "PBEsol": -0.12, "RPBE": -0.07}, "r²SCAN's_range": [-0.64, 0.41], "r²SCAN's_standard_error": 0.22, "methods'_agreement_beyond_0.05_eV": {"on_each_member's_sign": {"agree": 3, "disagree": 0, "too_close_to_tell": 1}, "on_each_pair's_order": {"agree": 6, "disagree": 0}}}, "barrier_eV": {"count": 4, "mean": {"r²SCAN": 0.67, "PBEsol": 0.63, "RPBE": 0.7}, "r²SCAN's_range": [0.37, 0.88], "r²SCAN's_standard_error": 0.11, "methods'_agreement_beyond_0.05_eV": {"on_each_member's_sign": {"agree": 4, "disagree": 0}, "on_each_pair's_order": {"agree": 5, "disagree": 0, "too_close_to_tell": 1}}}, "activation_over_the_host's_own_atom_eV": {"count": 4, "mean": {"r²SCAN": -0.5, "PBEsol": -0.45, "RPBE": -0.41}, "r²SCAN's_range": [-0.65, -0.32], "r²SCAN's_standard_error": 0.08, "methods'_agreement_beyond_0.05_eV": {"on_each_member's_sign": {"agree": 4, "disagree": 0}, "on_each_pair's_order": {"agree": 4, "disagree": 1, "too_close_to_tell": 1}}}}}, "hops": [{"hop": 1, "cell": 1, "between_sites_of": "W", "barrier_eV": {"r²SCAN": 0.62, "PBEsol": 0.64, "RPBE": 0.58}, "end_over_start_eV": {"r²SCAN": -1.2, "PBEsol": -1.12, "RPBE": -1.02}, "substitution_energy_eV": {"r²SCAN": -2.73, "PBEsol": -2.46, "RPBE": -2.4}, "binding_to_the_vacancy_eV": {"r²SCAN": 0.41, "PBEsol": 0.44, "RPBE": 0.38}, "activation_over_the_host's_own_atom_eV": {"r²SCAN": -0.65, "PBEsol": -0.66, "RPBE": -0.59}, "barrier_of_the_host's_own_atom_eV": {"r²SCAN": 0.86, "PBEsol": 0.86, "RPBE": 0.79}, "vacancy's_formation_energy_with_no_guest_eV": {"PBEsol": 2.28, "RPBE": 1.37}, "log10_of_the_hop's_rate_per_s": {"100 °C": {"r²SCAN": 4.5, "PBEsol": 4.3, "RPBE": 5.1, "spread": 0.8}, "400 °C": {"r²SCAN": 8.5, "PBEsol": 8.4, "RPBE": 8.8, "spread": 0.4}}, "in_r²SCAN": {"with_no_vacancy": {"distance_from_the_site_Å": 0.2, "neighbours": {"N": {"count": 5, "shortest_Å": 2.14, "mean_Å": 2.24}, "W": {"count": 11, "shortest_Å": 2.9, "mean_Å": 3.12}}, "charge_e": 1.96, "volume_Å³": 11.3, "moment_μB": 0.0}, "at_the_start": {"neighbours": {"N": {"count": 5, "shortest_Å": 2.16, "mean_Å": 2.24}, "W": {"count": 10, "shortest_Å": 2.9, "mean_Å": 3.11}}, "charge_e": 2.02, "volume_Å³": 11.5, "moment_μB": 0.0}, "at_the_top": {"neighbours": {"N": {"count": 6, "shortest_Å": 1.98, "mean_Å": 2.36}, "W": {"count": 11, "shortest_Å": 2.9, "mean_Å": 3.32}}, "charge_e": 2.13, "volume_Å³": 11.8, "moment_μB": 0.0, "atoms_near": "N -1.19 -1.51 0.46; N 1.34 0.14 -1.70; N -1.16 1.31 -1.29; N 0.34 -0.18 2.23; N -0.97 -1.10 -2.29; N 1.18 2.34 1.21; W 1.92 -1.32 1.73; W -2.60 1.40 0.17; W 2.92 -0.36 -0.71; W 0.06 0.74 -2.95; W -0.78 -2.35 1.99; N 2.19 -2.31 -0.03; W -1.47 0.65 2.82; W -2.64 -0.04 -2.18"}, "moving_most_across_the_top": "the guest", "at_the_end": {"neighbours": {"N": {"count": 6, "shortest_Å": 2.08, "mean_Å": 2.31}, "W": {"count": 11, "shortest_Å": 2.92, "mean_Å": 3.28}}, "charge_e": 2.2, "volume_Å³": 11.0, "moment_μB": 0.0}, "jump_Å": 2.61, "neighbours_left_behind": 9, "other_atoms_that_moved_over_1_Å": [], "band": [[0.0, 0.0], [0.1, 0.1], [0.2, 0.24], [0.5, 0.45], [0.8, 0.57], [1.1, 0.5], [1.4, 0.37], [1.9, -0.08], [2.2, -0.5], [2.5, -1.09], [2.6, -1.25]], "moved_with_spin": false, "rise_in_the_cell's_pressure_from_start_to_top_GPa": -0.22, "estimated_change_at_a_relaxed_volume_eV": {"barrier": 0.0}}}, {"hop": 2, "cell": 1, "between_sites_of": "W", "barrier_eV": {"r²SCAN": 0.37, "PBEsol": 0.3, "RPBE": 0.47}, "end_over_start_eV": {"r²SCAN": 0.19, "PBEsol": 0.09, "RPBE": 0.26}, "substitution_energy_eV": {"r²SCAN": -2.81, "PBEsol": -2.64, "RPBE": -2.61}, "binding_to_the_vacancy_eV": {"r²SCAN": -0.07, "PBEsol": -0.22, "RPBE": -0.06}, "activation_over_the_host's_own_atom_eV": {"r²SCAN": -0.41, "PBEsol": -0.26, "RPBE": -0.2}, "barrier_of_the_host's_own_atom_eV": {"r²SCAN": 0.85, "PBEsol": 0.78, "RPBE": 0.73}, "vacancy's_formation_energy_with_no_guest_eV": {"r²SCAN": 1.59, "PBEsol": 1.97, "RPBE": 1.27}, "log10_of_the_hop's_rate_per_s": {"100 °C": {"r²SCAN": 7.8, "PBEsol": 8.9, "RPBE": 6.6, "spread": 2.3}, "400 °C": {"r²SCAN": 10.3, "PBEsol": 10.9, "RPBE": 9.6, "spread": 1.3}}, "in_r²SCAN": {"with_no_vacancy": {"distance_from_the_site_Å": 0.4, "neighbours": {"N": {"count": 5, "shortest_Å": 2.11, "mean_Å": 2.33}, "W": {"count": 11, "shortest_Å": 2.86, "mean_Å": 3.26}}, "charge_e": 1.99, "volume_Å³": 12.5, "moment_μB": 0.0}, "at_the_start": {"neighbours": {"N": {"count": 4, "shortest_Å": 2.03, "mean_Å": 2.15}, "W": {"count": 11, "shortest_Å": 2.9, "mean_Å": 3.4}}, "charge_e": 2.12, "volume_Å³": 13.0, "moment_μB": 0.0, "atoms_near": "N -1.23 -0.52 1.54; N -1.26 -0.75 -1.52; N 0.92 1.19 1.62; N 2.14 0.12 -0.73; W 1.91 2.18 0.02; W -1.34 -2.46 1.31; N 0.89 -2.02 -2.21; W -0.62 -2.82 -1.30; W -1.46 0.77 -2.80; W 2.58 -1.85 -1.18; W 0.11 2.98 1.77; W 3.33 -0.54 0.91; N -3.35 1.24 -0.09"}, "at_the_top": {"neighbours": {"N": {"count": 4, "shortest_Å": 1.98, "mean_Å": 2.2}, "W": {"count": 11, "shortest_Å": 2.91, "mean_Å": 3.41}}, "charge_e": 2.18, "volume_Å³": 12.7, "moment_μB": 0.0, "atoms_near": "N 0.40 -0.98 1.67; N 0.38 -1.25 -1.58; N -1.78 1.07 0.12; N -1.64 -2.13 0.03; W 0.12 0.41 -2.88; N 2.65 0.60 1.54; W 0.75 2.95 -0.94; W 0.21 -2.95 1.29; W -2.65 0.89 -1.70; W 1.67 2.35 1.64; N -0.09 3.15 1.05; W -1.28 -2.09 -2.29; W -0.59 -0.71 3.31; N -1.90 0.74 2.80"}, "moving_most_across_the_top": "the guest", "at_the_end": {"neighbours": {"N": {"count": 4, "shortest_Å": 2.01, "mean_Å": 2.07}, "W": {"count": 10, "shortest_Å": 2.99, "mean_Å": 3.28}}, "charge_e": 2.18, "volume_Å³": 12.1, "moment_μB": 0.0}, "jump_Å": 2.1, "neighbours_left_behind": 9, "other_atoms_that_moved_over_1_Å": [], "band": [[0.0, 0.0], [0.3, 0.1], [0.8, 0.34], [1.2, 0.28], [1.2, 0.36], [1.4, 0.46], [1.6], [1.9, 0.41], [2.1, 0.3]], "moved_with_spin": false, "rise_in_the_cell's_pressure_from_start_to_top_GPa": -0.4, "estimated_change_at_a_relaxed_volume_eV": {"barrier": 0.0}}}, {"hop": 3, "cell": 2, "between_sites_of": "W", "barrier_eV": {"r²SCAN": 0.79, "PBEsol": 0.79, "RPBE": 0.83}, "end_over_start_eV": {"r²SCAN": -0.82, "PBEsol": -0.71, "RPBE": -0.72}, "substitution_energy_eV": {"r²SCAN": -2.83, "PBEsol": -2.59, "RPBE": -2.44}, "binding_to_the_vacancy_eV": {"r²SCAN": -0.64, "PBEsol": -0.66, "RPBE": -0.6}, "activation_over_the_host's_own_atom_eV": {"r²SCAN": -0.32, "PBEsol": -0.32, "RPBE": -0.28}, "barrier_of_the_host's_own_atom_eV": {"r²SCAN": 1.75, "PBEsol": 1.77, "RPBE": 1.7}, "vacancy's_formation_energy_with_no_guest_eV": {"r²SCAN": 1.21, "PBEsol": 1.61, "RPBE": 0.85}, "log10_of_the_hop's_rate_per_s": {"100 °C": {"r²SCAN": 2.3, "PBEsol": 2.2, "RPBE": 1.7, "spread": 0.6}, "400 °C": {"r²SCAN": 7.3, "PBEsol": 7.2, "RPBE": 7.0, "spread": 0.3}}, "in_r²SCAN": {"with_no_vacancy": {"distance_from_the_site_Å": 0.3, "neighbours": {"N": {"count": 5, "shortest_Å": 2.08, "mean_Å": 2.17}, "W": {"count": 9, "shortest_Å": 2.96, "mean_Å": 3.18}}, "charge_e": 2.18, "volume_Å³": 11.3, "moment_μB": 0.0}, "at_the_start": {"neighbours": {"N": {"count": 5, "shortest_Å": 1.97, "mean_Å": 2.13}, "W": {"count": 7, "shortest_Å": 2.94, "mean_Å": 3.21}}, "charge_e": 2.31, "volume_Å³": 11.6, "moment_μB": 0.0, "atoms_near": "N -1.82 0.09 -0.75; N -0.15 1.32 1.67; N 1.81 -0.97 -0.57; N 1.04 1.58 -0.99; N 0.41 -1.69 1.46; W 0.60 2.83 0.54; W 2.29 -1.25 1.56; W 2.91 0.81 -0.71; W -2.88 -1.18 -0.03; N 2.49 0.70 1.99; W -1.19 -2.23 2.14; N -2.57 -0.73 1.97; W -1.27 0.46 3.19; W 1.58 -2.54 -1.79; N 0.06 -3.41 -1.14"}, "at_the_top": {"neighbours": {"N": {"count": 5, "shortest_Å": 1.98, "mean_Å": 2.28}, "W": {"count": 7, "shortest_Å": 3.1, "mean_Å": 3.33}}, "charge_e": 2.31, "volume_Å³": 12.8, "moment_μB": 0.0, "atoms_near": "N -1.92 0.40 0.25; N 1.09 1.68 -0.41; N 1.89 -0.93 0.18; N 0.31 -1.48 2.04; N -0.17 1.41 2.34; W 2.96 0.90 -0.01; W 0.57 2.81 1.23; W 1.63 -2.46 -1.08; N -0.03 0.41 -3.13; W -2.96 -1.01 0.74; N -2.36 -2.02 -0.84; N 0.08 -3.29 -0.40; W 2.22 -1.13 2.23; W 0.73 -1.47 -3.20"}, "moving_most_across_the_top": "the guest", "at_the_end": {"neighbours": {"N": {"count": 4, "shortest_Å": 2.01, "mean_Å": 2.07}, "W": {"count": 9, "shortest_Å": 3.05, "mean_Å": 3.37}}, "charge_e": 2.27, "volume_Å³": 12.1, "moment_μB": 0.0}, "jump_Å": 2.34, "neighbours_left_behind": 7, "other_atoms_that_moved_over_1_Å": [], "band": [[0.0, 0.0], [0.2, 0.25], [0.7, 0.76], [1.1, 0.31], [1.5, -0.37], [1.6, -0.54], [1.7, -0.57], [1.8, -0.43], [2.1, -0.64], [2.3, -0.84]], "moved_with_spin": false, "rise_in_the_cell's_pressure_from_start_to_top_GPa": -0.84, "estimated_change_at_a_relaxed_volume_eV": {"barrier": 0.0}}}, {"hop": 4, "cell": 3, "between_sites_of": "W", "barrier_eV": {"r²SCAN": 0.88, "PBEsol": 0.78, "RPBE": 0.92}, "end_over_start_eV": {"r²SCAN": -1.3, "PBEsol": -1.35, "RPBE": -0.93}, "substitution_energy_eV": {"r²SCAN": -2.04, "PBEsol": -1.84, "RPBE": -1.91}, "binding_to_the_vacancy_eV": {"r²SCAN": 0.12, "PBEsol": -0.03, "RPBE": 0.01}, "activation_over_the_host's_own_atom_eV": {"r²SCAN": -0.63, "PBEsol": -0.57, "RPBE": -0.57}, "barrier_of_the_host's_own_atom_eV": {"r²SCAN": 1.4, "PBEsol": 1.37, "RPBE": 1.48}, "vacancy's_formation_energy_with_no_guest_eV": {"r²SCAN": 0.33, "PBEsol": 0.96, "RPBE": -0.12}, "log10_of_the_hop's_rate_per_s": {"100 °C": {"r²SCAN": 1.0, "PBEsol": 2.4, "RPBE": 0.5, "spread": 1.9}, "400 °C": {"r²SCAN": 6.5, "PBEsol": 7.3, "RPBE": 6.3, "spread": 1.0}}, "in_r²SCAN": {"with_no_vacancy": {"distance_from_the_site_Å": 0.0, "neighbours": {"N": {"count": 5, "shortest_Å": 2.09, "mean_Å": 2.19}, "W": {"count": 9, "shortest_Å": 2.7, "mean_Å": 3.18}}, "charge_e": 2.05, "volume_Å³": 11.1, "moment_μB": 0.0}, "at_the_start": {"neighbours": {"N": {"count": 5, "shortest_Å": 2.01, "mean_Å": 2.18}, "W": {"count": 9, "shortest_Å": 2.71, "mean_Å": 3.29}}, "charge_e": 2.18, "volume_Å³": 11.1, "moment_μB": 0.0, "atoms_near": "N 1.29 -1.51 -0.32; N -1.80 -0.98 0.42; N 0.55 0.37 2.00; N 0.41 1.57 -1.50; N -1.21 2.03 0.72; W 0.92 2.33 1.04; W -2.78 0.78 -0.11; W 0.52 -2.19 -2.05; W -2.11 -1.79 -1.41; W 3.09 -1.03 -0.62; W 1.42 0.60 -2.96"}, "at_the_top": {"neighbours": {"N": {"count": 5, "shortest_Å": 1.98, "mean_Å": 2.26}, "W": {"count": 8, "shortest_Å": 2.86, "mean_Å": 3.3}}, "charge_e": 2.24, "volume_Å³": 12.0, "moment_μB": 0.0, "atoms_near": "N 1.39 -1.08 -0.91; N 0.85 0.68 1.70; N -1.86 -0.79 -0.40; N -0.90 2.20 0.09; N -1.08 -1.89 1.86; W 1.10 2.60 0.49; W -2.53 1.11 -0.77; N 0.65 1.96 -2.10; W 0.71 -1.81 -2.62; W -1.98 -1.45 -2.22; W -2.82 -1.16 1.38; N 1.61 -1.79 2.50; W 3.26 -0.70 -1.10; N -0.61 -3.07 -1.75"}, "moving_most_across_the_top": "the guest", "at_the_end": {"neighbours": {"N": {"count": 7, "shortest_Å": 2.11, "mean_Å": 2.28}, "W": {"count": 10, "shortest_Å": 2.93, "mean_Å": 3.38}}, "charge_e": 2.42, "volume_Å³": 10.5, "moment_μB": 0.0}, "jump_Å": 2.02, "neighbours_left_behind": 6, "other_atoms_that_moved_over_1_Å": [], "band": [[0.0, 0.0], [0.2, 0.32], [0.7, 0.96], [1.2, 0.61], [1.7, -0.35], [1.9, -1.07], [2.0, -1.37], [2.0, -1.44], [2.0, -1.53], [2.0, -1.42], [2.0, -1.26]], "band's_warnings": ["neb_end_point"], "moved_with_spin": false, "rise_in_the_cell's_pressure_from_start_to_top_GPa": -0.68, "estimated_change_at_a_relaxed_volume_eV": {"barrier": 0.04}}}], "run_times": ["r²SCAN relaxations and elastic bands in our DFT code, for a hop into a vacancy, 8 runs (111 atoms): 30 to 55 s each on one H200.", "searches for lower electronic states, and single points in r²SCAN, PBEsol and RPBE, in our DFT code, 14 runs (111 to 112 atoms): 30 to 101 s each on one H200.", "a search for paths on the learned potential PET-MAD-S 1.6, 4 runs (111 atoms): 610 to 690 s each on 4 vCPUs (AMD EPYC).", "r²SCAN relaxations in our DFT code, of a guest on the host's site, 4 runs (112 atoms): 173 to 283 s each on 8 vCPUs (AMD EPYC).", "r²SCAN relaxation of an element's crystal in our DFT code, 2 runs (1 to 2 atoms): 9 to 15 s each on 8 vCPUs (AMD EPYC).", "PBEsol relaxation of an element's crystal in our DFT code, 2 runs (1 to 2 atoms): 7 to 10 s each on 8 vCPUs (AMD EPYC).", "RPBE relaxation of an element's crystal in our DFT code, 2 runs (1 to 2 atoms): 8 to 11 s each on 8 vCPUs (AMD EPYC).", "searches for lower electronic states, and single points in r²SCAN, PBEsol and RPBE, in our DFT code, 2 runs (112 atoms): 30 to 36 s each on one H100."]}